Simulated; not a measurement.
{"formula": "HfAu2", "space_group": "I4/mmm", "property": "relaxed structure and ground state", "method": {"name": "revPBE", "program": "dft", "in_general": "The crystal is relaxed with density functional theory in a plane-wave PAW code, using revPBE, a GGA functional, with spin. DFT starts from a learned potential's guess (PET-MAD or PET-OMat) where that lies near the starting structure, and from the starting structure too where the guess goes far. A few collinear magnetic orders are tried wherever a moment survives, and the relaxation keeps the starting symmetry unless such an order lowers it. All this is at 0 K, for perfectly ordered crystals, without zero-point energy, spin–orbit coupling, a Hubbard U or long-range dispersion forces."}, "values": {"volume_Å3_per_atom": 19.07, "density_g_per_cm3": 16.62, "formation_energy_eV_per_atom": -0.551, "band_gap_eV": 0.0, "magnetic_order": "none"}, "structure": {"cell": {"a": 3.599, "c": 8.833}, "sites": [["Hf", "2a", 0, 0, 0], ["Au", "4e", 0, 0, 0.333]], "relaxed_in": "revPBE", "starting_structure": "a calculated one from the Materials Project", "before_relaxation": {"space_group": "I4/mmm", "cell": {"a": 3.546, "c": 8.713}, "sites": [["Hf", "2a", 0, 0, 0], ["Au", "4e", 0, 0, 0.3326]]}}, "notes_on_the_results": {"notes": ["Relaxed HfAu₂: space group I4/mmm, 3 atoms in the primitive cell, 19.07 Å³ per atom, 16.62 g/cm³", "Neighbours: Hf has 10 Au at 2.94 Å and 4 Hf at 3.60 Å. Au has 5 Au (4 at 2.94 and 1 at 2.95 Å) and 5 Hf at 2.94 Å.", "Formation energy: −0.551 eV per atom, from hcp Hf (space group P6_3/mmc) and fcc Au (space group Fm-3m).", "Magnetism: no moments. No lower state came from starting with parallel or opposed spins.", "Band gap (revPBE): none, so it is a metal. The density of states at the Fermi level, averaged over about 0.1 eV, is 0.60 per eV per atom."]}, "run_times": {"this_calculation": ["revPBE single point, 8 runs: from 4 s (3 atoms, 200 k-points, spin-polarised) to 11 s (6 atoms, 288 k-points, spin-polarised, light settings) on 4 vCPUs (AMD EPYC), summing to 53 s.", "revPBE relaxation, 2 runs (3 atoms): 6 s (864 k-points, 5 steps) and 10 s (4,000 k-points, 4 steps) on 4 vCPUs (AMD EPYC).", "revPBE single point with band energies (3 atoms, 864 k-points, bands at 336 k-points): 9 s on 4 vCPUs (AMD EPYC).", "Together these used 5.2 vCPU-minutes."]}}